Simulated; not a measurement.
{"formula": "Sr3La(CN2)2F5", "space_group": "Cm", "property": "barrier to an ion's migration", "of": {"ion": "F", "charge": -1, "mechanism": "interstitial", "path": "the easiest that leads in all three directions"}, "method": {"name": "r²SCAN in a supercell, on paths from nudged elastic bands in the learned potential PET-MAD", "program": "The DFT code, with UPET 0.3.1 and ASE 3.30 for the paths", "known_error": "For insulators' own interstitials we have compared only four barriers with measurements, and plain r²SCAN was 0.2 to 0.4 eV too low for F in three fluorites, and 0.06 for Ag in AgBr."}, "notes": ["The barrier is the least energy, above the lowest form of one isolated interstitial, at which the hops that were found join into one network in three directions. The energy to make the interstitial, its binding to other defects, and zero-point motion are left out.", "The supercell has 75 atoms and repeats every 10.4 Å, with the crystal's lattice held. The interstitial is made by adding F⁻, against a uniform background charge, so no polaron goes with it.", "The potential's own figures, the hops' lengths and the size corrections come from structures that the learned potential PET-MAD relaxed and DFT didn't. The potential was trained on r²SCAN, and has no notion of charge.", "Each energy has its own size correction, for the strain between the defect and its periodic copies, which the potential finds in a cell of 300 atoms.", "Within one search, any second potential only recalculates the energies, with no atom moved, and its figures aren't given here.", "An element's sites are numbered in the order in which the structure lists them.", "The search follows a limited number of forms and hops, and can miss a lower path.", "Fixed settings of the search for hops, unless a run says otherwise: BFGS relaxes the defect's forms to 0.015 eV/Å or for 150 steps, whichever comes first. Each hop is first relaxed halfway along, in up to 5 of the roomiest ways past the atoms in between. Only hops that may bear on a barrier, and a few more, get a band, by one of those ways. Another way gets one only if its middle lies below that band's top, so a lower way can be missed. A band starts with 5 to 9 images between its ends, and has springs of 1 eV/Å² and the improved tangent. FIRE moves it to 0.3 eV/Å or for 25 steps, and then, with its top image climbing and looser limits for the others, to 0.04 eV/Å or for 80 steps. A band that passes a resting place is split there. A top image that hasn't settled is then moved on its own, by BFGS. A hop is given up if its ends relax to other places, if over 0.12 eV/Å is left on its top image, or if an atom jumps over 2.2 Å between images. In a larger cell BFGS relaxes each form and saddle to 0.01 eV/Å or for 110 steps, with a saddle kept from moving along its unstable mode, or along its band if none is found. It counts as lost there if its fastest atom's distance to one of its 4 nearest neighbours changes by over 0.3 Å. Any band still running 120 minutes into the search is stopped, and so is any relaxation at 180 minutes.", "Fixed settings of the denser bands in PET-MAD: up to 12 hops that still have no saddle, and may decide the easiest path or the barrier that was asked for, get such bands from two starts, and keep the lower. Those have 7 to 35 images between their ends, whatever number the run has set, and springs of 5 eV/Å². FIRE moves them whole for up to 250 steps, and only then do their top images climb, by BFGS. They are given up 220 minutes into the search, and in this potential the search's other two limits on time are 180 minutes longer than usual.", "Fixed settings of DFT's correction of a hop: it takes up to 10 quasi-Newton steps, which start from the potential's force constants and move no atom over 0.2 Å. They end once the next is predicted to change the energy by under 0.02 eV, or 0.06 after the last that is allowed, and that change is added. A saddle whose first forces reach 0.15 eV/Å (rms) is also tested by a step off it, if any step is left.", "The remaining notes are on the crystal's structure and ground state.", "The gap in r²SCAN is typically 20 to 30% too narrow, by our tests."], "caution": "Some of these results are doubtful; see the notes after them.", "values": {"barrier_in_all_three_directions_eV": 0.51, "hops_calculated_in_DFT": [{"between": "form A and form C", "atoms_move_by_Å": [2.71, 2.28], "saddle_above_the_lowest_form_eV": 0.42}, {"between": "form C and form C", "atoms_move_by_Å": [2.71, 1.97], "saddle_above_the_lowest_form_eV": 0.43}, {"between": "form A and form B", "atoms_move_by_Å": [3.28, 1.78], "saddle_above_the_lowest_form_eV": 0.47}, {"between": "form A and form B", "atoms_move_by_Å": [2.48, 2.28, 1.78], "saddle_above_the_lowest_form_eV": 0.51}, {"between": "form C and form B", "atoms_move_by_Å": [2.96, 1.78], "saddle_above_the_lowest_form_eV": 0.51}, {"between": "form C and form B", "atoms_move_by_Å": [2.48, 1.97, 1.78], "saddle_above_the_lowest_form_eV": 0.51}, {"between": "form C and form B", "atoms_move_by_Å": [3.5, 1.78], "saddle_above_the_lowest_form_eV": 0.51}, {"between": "form A and form B", "atoms_move_by_Å": [3.66, 0.95], "saddle_above_the_lowest_form_eV": 0.53}], "energy_above_the_lowest_form_eV": {"form C": 0.0, "form A": 0.0, "form B": 0.07, "form D": 0.16}, "neighbours_of_the_ion_that_moves_farthest": {"at_the_limiting_saddle": "1 C at 2.29 Å and 2 Sr at 2.31 Å", "nearest_other_atom_there": "F at 2.39 Å", "nearest_C_there_had_they_not_moved": "1.78 Å", "nearest_C_when_it_is_on_its_lattice_site": "2 at 3.14 to 3.29 Å"}, "size_correction_in_the_barrier_eV": -0.06, "by_the_learned_potential_alone": {"barrier_in_all_three_directions_eV": 0.51, "energies_along_the_limiting_hop_without_size_correction_eV": [0.02, 0.28, 0.32, 0.44, 0.59, 0.3, 0.09], "limiting_hop_bows_by_Å": 0.8}}, "structure": {"cell": {"a": 6.573, "b": 11.541, "c": 6.548, "beta": 119.81}, "sites": [["Sr", "2a", 0, 0, 0], ["Sr", "4b", 0.1735, 0.3418, 0.3314], ["La", "2a", 0.3319, 0, 0.6646], ["C", "4b", 0.1861, 0.2486, 0.8235], ["N", "4b", 0.1132, 0.3363, 0.7015], ["N", "4b", 0.2604, 0.1604, 0.9427], ["F", "2a", 0.4129, 0, 0.3367], ["F", "2a", 0.6592, 0, 0.0682], ["F", "2a", 0.924, 0, 0.5884], ["F", "4b", 0.061, 0.1383, 0.336]], "relaxed_in": "r²SCAN", "starting_structure": "a calculated one from the Materials Project"}, "ground_state": {"method": "r²SCAN", "program": "dft", "energy_above_hull_meV_per_atom": 0, "magnetic_order": "none"}, "notes_on_the_results": {"notes": ["As the potential relaxes it, without DFT, the interstitial can rest in several forms. Form A is at (0.44, 0.20, 0.49), with 2 Sr at 2.36 Å, 1 La at 2.43 Å, 1 N at 2.52 Å, 1 C at 2.56 Å and 3 F at 2.49 to 2.64 Å (1 atom of N has moved 1.3 Å). Form B, which is 0.06 eV higher, is a pair of F atoms 2.43 Å apart, in place of one on a site of F2 (1 atom of N has moved 1.2 Å). Form C, which is 0.04 eV higher, is at (0.23, 0.19, 0.18), with 3 Sr at 2.26 to 2.44 Å, 1 N at 2.43 Å, 1 C at 2.61 Å and 2 F at 2.40 to 2.60 Å. Form D, which is 0.08 eV higher, is at (0.71, 0.09, 0.69), with 2 Sr at 2.32 to 2.36 Å, 1 La at 2.42 Å, 1 N at 2.46 Å, 1 C at 2.68 Å and 3 F at 2.46 to 2.76 Å (1 atom of N has moved 1.4 Å).", "The potential's figures are counted from its own lowest form, which it puts 0.08 eV below the one that is lowest in r²SCAN.", "The path also needs 2 other kinds of hop, with lower saddles, which this calculation left to the potential.", "On the potential's interstitial and saddle, r²SCAN found forces of 0.11 eV/Å (rms). Relaxing them in r²SCAN moved atoms by up to 0.05 Å. That took 1 step for the interstitial and 1 step for the saddle.", "Of 40 candidate hops, the potential has a finished band for 30. With no correction for the cell's size, it has the limiting hop's top at 0.59 eV. The lowest hops that this calculation left to the potential are one from form D to form D, of 2.04 Å along b, with its top at 0.29 eV; one from form A to form C, of 1.79 Å, at 0.30 eV; one from form B to form B, in which the interstitial only turns in place, 2 atoms moving by 1.58 and 1.45 Å, at 0.35 eV. Those with no finished band include one from form A to form D, in which 2 atoms move, by 2.45 and 2.39 Å, whose roughly relaxed middle lies at 0.78 eV.", "The easiest path, which crosses the crystal along a, takes 0.42 eV, by a calculation that rests partly on structures which only the potential PET-OMat relaxed."]}, "run_times": {"this_property": ["The learned potential PET-MAD, relaxations and nudged elastic bands for an interstitial's hops, then single points of the smaller cell in PET-OMat (76 atoms, at least 30 paths, minima and saddles relaxed again with 301 atoms): 4.8 h on 16 vCPUs (Intel Xeon).", "The learned potential PET-MAD, finite-difference Hessian to precondition DFT's steps, 12 runs (76 atoms): 64 to 84 s each on 4 vCPUs (Intel Xeon), summing to 14 min.", "r²SCAN single point, 24 runs (76 atoms, 1 k-point, charged cell): 19 to 47 s each on 4 vCPUs (Intel Xeon), summing to 16 min.", "Together these used 79 vCPU-hours."]}}